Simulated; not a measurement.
{"formula": "MnPSe3", "space_group": "R-3", "property": "relaxed structure and ground state", "method": {"name": "BEEF-vdW", "program": "VASP 6.6.1", "in_general": "The crystal is relaxed with density functional theory in VASP, a plane-wave PAW code, using BEEF-vdW, a nonlocal van der Waals functional that was trained on molecules, solids and surfaces, with spin. DFT starts from a learned potential's guess (PET-MAD or PET-OMat) where that lies near the starting structure, and from the starting structure too where the guess goes far. A few collinear magnetic orders are tried wherever a moment survives, and the relaxation keeps the starting symmetry unless such an order lowers it. All this is at 0 K, for perfectly ordered crystals, without zero-point energy, spin–orbit coupling or a Hubbard U. VASP gives the energies, forces and stresses, and our own optimiser moves the atoms and the cell, with the stress corrected for the finite cutoff."}, "structure": {"cell": {"a": 6.466, "c": 21.551}, "sites": [["Mn", "6c", 0, 0, 0.1673], ["P", "6c", 0, 0, 0.448], ["Se", "18f", 0.0015, 0.3366, 0.2464]], "relaxed_in": "BEEF-vdW", "starting_structure": "a calculated one from the Materials Project", "before_relaxation": {"space_group": "R-3", "cell": {"a": 6.4, "c": 20.716}, "sites": [["Mn", "6c", 0, 0, 0.1676], ["P", "6c", 0, 0, 0.4464], ["Se", "18f", 0.0017, 0.3378, 0.2488]]}}, "values": {"volume_Å3_per_atom": 26.01, "density_g_per_cm3": 4.12, "formation_energy_eV_per_atom": -0.332, "band_gap_eV": 1.26, "least_direct_gap_eV": 1.35, "magnetic_order": "antiferromagnetic", "net_spin_moment_μB_per_formula_unit": 0.0, "largest_atomic_spin_moment_μB": 4.34}, "notes_on_the_results": {"notes": ["Relaxed MnPSe₃: space group R-3, 10 atoms in the primitive cell, 26.01 Å³ per atom, 4.12 g/cm³", "Neighbours: Mn has 6 Se at 2.76 Å [MnSe₆ octahedron, angles 85 to 95°]. P has 3 Se at 2.22 Å and 1 P at 2.24 Å. Se has 1 P at 2.22 Å and 2 Mn at 2.76 Å. The shortest Mn–Mn distance is 3.73 Å.", "The strongest bonds, judged by their lengths, form layers, and the shortest contact between those is Se–Se at 4.32 Å.", "Formation energy: −0.332 eV per atom, from α-Mn (space group I-43m, taken as ferrimagnetic, unlike the real metal), black P (space group Cmce; measured enthalpies usually start from red P or else from white P, which lies higher) and trigonal Se (space group P3_121).", "Magnetism: antiferromagnetic, with no net moment. Spins are opposed in all of the Mn–Mn pairs at 3.73 Å. The spins form alternating (101) layers, 1.8 to 3.6 Å apart. The moments within atomic spheres, whose radii are about 0.4 of each atom's shortest bond and so grow with it, are Mn ±4.34 μB.", "This is the lowest state found from eight collinear starts. On the structure relaxed from parallel spins, rougher runs with fewer k-points give the states these energies in meV per Mn, by the share of Mn–Mn pairs that are opposed: this order (all at 3.74 Å and all at 7.23 Å), −56; all at 3.74 Å and none at 7.23 Å, −55; 1/3 at 3.74 Å and all at 7.23 Å, −37; 1/3 at 3.74 Å and none at 7.23 Å, −37; parallel, 0. With each relaxed and with the full k-points, this state lies 57 meV per Mn below parallel spins. The list leaves out further states, from −29 up.", "Band gap (BEEF-vdW): 1.26 eV, indirect, from a point near k = (0.25, −0.13, 0.26) to a point near k = (0.65, −0.33, 0.03). The least direct gap is 1.35 eV, at a point near k = (0.63, −0.31, 0.71). Here k is in the reciprocal axes of the conventional cell."]}, "run_times": {"this_calculation": ["VASP, BEEF-vdW single point, 5 runs (10 atoms, spin-polarised): from 45 s (50 k-points, light settings) to 5.0 min (128 k-points) on 16 vCPUs, summing to 9.6 min.", "VASP, BEEF-vdW single point, 6 runs (20 atoms, spin-polarised, light settings): from 2.2 min (25 k-points) to 8.0 min (32 k-points) on 32 vCPUs, summing to 24 min.", "The learned potential PET-OMat, finite-difference Hessian to precondition DFT's relaxation, 4 runs (10 atoms): 8 to 9 s each on 4 vCPUs (AMD EPYC), summing to 33 s.", "VASP, BEEF-vdW relaxation, 4 runs (10 atoms, spin-polarised): from 3.9 min (25 k-points, 4 steps) to 7.8 min (81 k-points, 3 steps) on 16 vCPUs, summing to 24 min.", "VASP, BEEF-vdW single point with band energies (10 atoms, 81 k-points, bands at 170 k-points, spin-polarised): 5.2 min on 16 vCPUs (Intel Xeon).", "Together these used 23 vCPU-hours."]}}